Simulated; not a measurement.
{"formula": "NaGeTaO5", "space_group": "C2/c", "property": "infrared spectrum", "method": {"name": "r²SCAN, from the harmonic vibrations at Γ and the Born charges", "program": "dft", "known_error": "In our tests of r²SCAN on 200 measured infrared and Raman lines of 41 crystals, half of the frequencies were within 1.6% and nine in ten within 7%, soft ones worst, but no intensity was compared with a measurement."}, "notes": ["By symmetry, the optical modes are 9Ag + 12Bg, seen in Raman spectra alone; and 11Au + 13Bu, seen in infrared spectra alone.", "Only a few kinds of bond are examined in naming a mode's motion, so it may also stretch others.", "The lines are at their harmonic, transverse frequencies. Stability away from Γ wasn't calculated. Intensities are areas, averaged over directions and for a mole of the formula as it's written. A relative one has the largest as 100, and is null where symmetry forbids the line. Brackets give the direction of the field that is absorbed. Only the main shares of the kinetic energy are given.", "The values leave out spin–orbit coupling.", "The remaining notes are on the crystal's structure and ground state.", "In a wide-gap oxide of Ti, V, Nb, Ta, Mo or W, the gap in r²SCAN is typically 0 to 15% below the measured edge of absorption, by our tests."], "caution": "Some of these results are doubtful; see the notes after them.", "values": {"infrared_active_lines": 24, "strongest_line_cm-1": 525, "its_intensity_km_per_mol": 1538, "total_intensity_km_per_mol": 9287, "highest_polar_longitudinal_frequency_cm-1": 909, "lines": [{"frequency_cm-1": 59, "symmetry": "Bu (⊥ b)", "relative_intensity": 27, "raman_active": false, "kinetic_energy": "Ta 62%, Ge 19%, O 16%"}, {"frequency_cm-1": 67, "symmetry": "Bg", "relative_intensity": null, "raman_active": true, "kinetic_energy": "O 69%, Ge 22%"}, {"frequency_cm-1": 83, "symmetry": "Bu (⊥ b)", "relative_intensity": 0, "raman_active": false, "kinetic_energy": "Na 86%"}, {"frequency_cm-1": 88, "symmetry": "Bg", "relative_intensity": null, "raman_active": true, "kinetic_energy": "Na 86%"}, {"frequency_cm-1": 105, "symmetry": "Au (∥ b)", "relative_intensity": 0, "raman_active": false, "kinetic_energy": "Ta 66%, O 28%"}, {"frequency_cm-1": 121, "symmetry": "Bu (⊥ b)", "relative_intensity": 19, "raman_active": false, "kinetic_energy": "Ta 37%, O 30%, Na 20%"}, {"frequency_cm-1": 135, "symmetry": "Ag", "relative_intensity": null, "raman_active": true, "kinetic_energy": "O 62%, Ge 32%"}, {"frequency_cm-1": 136, "symmetry": "Bg", "relative_intensity": null, "raman_active": true, "kinetic_energy": "O 64%, Ge 32%"}, {"frequency_cm-1": 158, "symmetry": "Bu (⊥ b)", "relative_intensity": 15, "raman_active": false, "kinetic_energy": "Na 70%, O 20%"}, {"frequency_cm-1": 160, "symmetry": "Bg", "relative_intensity": null, "raman_active": true, "kinetic_energy": "Na 97%"}, {"frequency_cm-1": 184, "symmetry": "Au (∥ b)", "relative_intensity": 0, "raman_active": false, "kinetic_energy": "Ta 44%, O 32%, Na 17%"}, {"frequency_cm-1": 184, "symmetry": "Bu (⊥ b)", "relative_intensity": 15, "raman_active": false, "kinetic_energy": "O 70%, Ge 20%"}, {"frequency_cm-1": 215, "symmetry": "Bg", "relative_intensity": null, "raman_active": true, "kinetic_energy": "Ge 52%, O 47%"}, {"frequency_cm-1": 220, "symmetry": "Ag", "relative_intensity": null, "raman_active": true, "kinetic_energy": "Na 84%"}, {"frequency_cm-1": 227, "symmetry": "Au (∥ b)", "relative_intensity": 19, "raman_active": false, "kinetic_energy": "O 78%, Ta 21%"}, {"frequency_cm-1": 230, "symmetry": "Bu (⊥ b)", "relative_intensity": 2, "raman_active": false, "kinetic_energy": "O 60%, Ta 22%"}, {"frequency_cm-1": 238, "symmetry": "Au (∥ b)", "relative_intensity": 2, "raman_active": false, "kinetic_energy": "Na 63%, Ta 20%"}, {"frequency_cm-1": 240, "symmetry": "Ag", "relative_intensity": null, "raman_active": true, "kinetic_energy": "O 70%, Ge 23%"}, {"frequency_cm-1": 242, "symmetry": "Bu (⊥ b)", "relative_intensity": 58, "raman_active": false, "kinetic_energy": "O 78%"}, {"frequency_cm-1": 252, "symmetry": "Au (∥ b)", "relative_intensity": 10, "raman_active": false, "kinetic_energy": "Ta 39%, O 33%, Ge 19%"}, {"frequency_cm-1": 270, "symmetry": "Bu (⊥ b)", "relative_intensity": 3, "raman_active": false, "kinetic_energy": "O 80%"}, {"frequency_cm-1": 316, "symmetry": "Bg", "relative_intensity": null, "raman_active": true, "kinetic_energy": "O 70%, Ge 30%"}, {"frequency_cm-1": 329, "symmetry": "Ag", "relative_intensity": null, "raman_active": true, "kinetic_energy": "O 99%"}, {"frequency_cm-1": 330, "symmetry": "Au (∥ b)", "relative_intensity": 19, "raman_active": false, "kinetic_energy": "O 89%"}, {"frequency_cm-1": 348, "symmetry": "Bg", "relative_intensity": null, "raman_active": true, "kinetic_energy": "O 91%"}, {"frequency_cm-1": 376, "symmetry": "Bu (⊥ b)", "relative_intensity": 45, "raman_active": false, "kinetic_energy": "O 54%, Ge 34%"}, {"frequency_cm-1": 394, "symmetry": "Au (∥ b)", "relative_intensity": 27, "raman_active": false, "kinetic_energy": "O 73%, Ta 27%"}, {"frequency_cm-1": 406, "symmetry": "Ag", "relative_intensity": null, "raman_active": true, "kinetic_energy": "O 88%"}, {"frequency_cm-1": 414, "symmetry": "Au (∥ b)", "relative_intensity": 0, "raman_active": false, "kinetic_energy": "O 68%, Ge 19%"}, {"frequency_cm-1": 438, "symmetry": "Ag", "relative_intensity": null, "raman_active": true, "kinetic_energy": "O 81%, Ge 19%"}, {"frequency_cm-1": 439, "symmetry": "Bg", "relative_intensity": null, "raman_active": true, "kinetic_energy": "O 80%, Ge 19%"}, {"frequency_cm-1": 461, "symmetry": "Bu (⊥ b)", "relative_intensity": 32, "raman_active": false, "kinetic_energy": "O 71%, Ge 22%"}, {"frequency_cm-1": 468, "symmetry": "Au (∥ b)", "relative_intensity": 0, "raman_active": false, "kinetic_energy": "O 83%"}, {"frequency_cm-1": 495, "symmetry": "Ag", "relative_intensity": null, "raman_active": true, "kinetic_energy": "O 100%"}, {"frequency_cm-1": 503, "symmetry": "Bg", "relative_intensity": null, "raman_active": true, "kinetic_energy": "O 86%"}, {"frequency_cm-1": 525, "symmetry": "Bu (⊥ b)", "relative_intensity": 100, "raman_active": false, "kinetic_energy": "O 98%"}, {"frequency_cm-1": 698, "symmetry": "Bu (⊥ b)", "relative_intensity": 55, "raman_active": false, "kinetic_energy": "O 87%", "motion": "stretches Ge–O"}, {"frequency_cm-1": 714, "symmetry": "Au (∥ b)", "relative_intensity": 88, "raman_active": false, "kinetic_energy": "O 86%", "motion": "stretches Ge–O"}, {"frequency_cm-1": 725, "symmetry": "Bg", "relative_intensity": null, "raman_active": true, "kinetic_energy": "O 92%", "motion": "stretches Ge–O"}, {"frequency_cm-1": 754, "symmetry": "Bu (⊥ b)", "relative_intensity": 64, "raman_active": false, "kinetic_energy": "O 89%", "motion": "stretches Ge–O"}, {"frequency_cm-1": 756, "symmetry": "Bg", "relative_intensity": null, "raman_active": true, "kinetic_energy": "O 92%", "motion": "stretches Ge–O"}, {"frequency_cm-1": 761, "symmetry": "Ag", "relative_intensity": null, "raman_active": true, "kinetic_energy": "O 89%", "motion": "stretches Ge–O"}, {"frequency_cm-1": 865, "symmetry": "Au (∥ b)", "relative_intensity": 0, "raman_active": false, "kinetic_energy": "O 98%", "motion": "stretches Ge–O"}, {"frequency_cm-1": 917, "symmetry": "Ag", "relative_intensity": null, "raman_active": true, "kinetic_energy": "O 100%", "motion": "stretches Ge–O"}, {"frequency_cm-1": 958, "symmetry": "Bg", "relative_intensity": null, "raman_active": true, "kinetic_energy": "O 95%"}]}, "structure": {"cell": {"a": 6.851, "b": 8.914, "c": 7.412, "beta": 114.89}, "sites": [["Na", "4e", 0, 0.3264, 0.25], ["Ge", "4e", 0, 0.6823, 0.25], ["Ta", "4a", 0, 0, 0], ["O", "4e", 0, 0.0665, 0.25], ["O", "8f", 0.0976, 0.2058, 0.6118], ["O", "8f", 0.1957, 0.4391, 0.911]], "relaxed_in": "r²SCAN", "starting_structure": "a measured one from the Crystallography Open Database"}, "ground_state": {"method": "r²SCAN", "program": "dft", "energy_above_hull_meV_per_atom": 0, "magnetic_order": "none"}, "notes_on_the_results": {"notes": ["The second strongest line, at 714 cm⁻¹, is 88% as strong as the strongest, so a small error could make them change places.", "The Born charges, as means over directions and each element's atoms, are 1.14 for Na, 3.79 for Ge, 7.12 for Ta and −2.41 for O. A line's dipole needn't follow from the mean Born charges, since their principal values run from 5.33 to 8.91 for Ta and from −6.39 to −1.13 for O."]}, "run_times": {"this_property": ["r²SCAN DFPT Γ-point phonons, permittivity and Born charges with their ground state (16 atoms, 48 k-points, further k-points of its own for the field's response): 6 s on one H100 GPU."]}}